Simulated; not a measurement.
{"formula": "Ag2SnTeSe2", "space_group": "Cmc2_1", "property": "point defect", "of": {"defect": "V on Sn's site"}, "method": {"name": "r²SCAN+rVV10 supercell at one k-point, searched from several starting structures in PBEsol, corrected for its size, and set against HSE06's band edges", "program": "VASP 6.6.1, with our DFT code for the band edges and the permittivity, and pydefect 0.10.1 for the correction", "known_error": "Twenty-nine levels of Ti to Cu, nearly all in tetrahedral semiconductors, were 0.2 eV from measured ones on average, but both in gaps of over 3.5 eV were 0.8 too high; formation energies were 0.5 eV off for Schottky and Frenkel pairs, nearly all in halides, and a like calculation of neutral oxygen vacancies was 0.8 eV off."}, "notes": ["Where V has a partly filled d or f shell, its levels are less sure, since r²SCAN misplaces such a shell.", "The remaining notes are on the crystal's structure and ground state.", "The ground state's two gaps alone don't show whether spin–orbit coupling has inverted the bands.", "r²SCAN+rVV10 puts Cu's and Ag's filled d levels too high, so such a compound's gap is typically 0.6 to 1.1 eV too narrow, and can close."], "caution": "Some of these results are doubtful; see the notes after them.", "values": {"host_band_gap_eV": 0.75, "stable_charges": [0, -1], "transition_levels": [{"charges": "0/-1", "above_valence_band_eV": 0.69, "below_conduction_band_eV": 0.06}], "formation_energy_with_fermi_level_at_valence_band_top_eV": {"+1": 0.84, "0": 0.73, "-1": 1.42}, "formation_energy_with_fermi_level_in_mid_gap_eV": 0.73, "growth_for_these_energies": {"favours_the_defect": "most", "chemical_potentials_from_elements_at_0_K_eV": {"V": -2.34, "Sn": -1.05}, "in_equilibrium_with": ["the phases into which the crystal would decompose, in its place", "elemental Te", "solid Ag₂Te from the Materials Project", "solid SnSe₂ from the Materials Project", "solid V₅Se₈ from the Materials Project", "solid Ag₈SnSe₆ from the Materials Project"]}, "unpaired_electrons": {"0": 1, "-1": 2}}, "structure": {"cell": {"a": 12.781, "b": 7.557, "c": 7.246}, "sites": [["Ag", "8b", 0.1724, 0.1549, 0], ["Sn", "4a", 0, 0.3161, 0.4534], ["Te", "4a", 0, 0.3271, 0.8446], ["Se", "8b", 0.1682, 0.1672, 0.3611]], "relaxed_in": "r²SCAN+rVV10", "starting_structure": "a calculated one from the Alexandria database"}, "ground_state": {"method": "r²SCAN+rVV10", "program": "our DFT code", "energy_above_hull_meV_per_atom": 61, "magnetic_order": "none"}, "notes_on_the_results": {"notes": ["Charges from +1 to −1 were calculated, in a supercell of 48 atoms whose images lie 10.5 Å apart. There, at one mean-value k-point, away from Γ, VASP relaxed 15 defect structures with PBEsol, and then, with r²SCAN+rVV10, the best at each charge that the defect held. A relaxation stops, often at its first step in the second functional, once it is predicted to gain under 4 meV more in the first or 8 meV in the second, and that gain is counted. One that runs out of steps may have up to 50 meV left. The size correction (after Kumagai and Oba) uses a static permittivity of 10.7 to 12.9 by axis, from our DFT code's perturbation theory with r²SCAN. That functional gives this crystal a direct gap of only 0.27 eV, so the permittivity is a rough one, from a coarse k-mesh that avoids the points of high symmetry.", "Aligned by the mean electrostatic potential, HSE06's valence-band top lies 0.31 eV below r²SCAN+rVV10's, and its conduction-band bottom 0.21 eV above r²SCAN+rVV10's, whose gap is 0.22 eV with the supercell's settings. These values leave out spin–orbit coupling, which narrows the ground state's gap by 0.09 eV. Unless it is said below, a deep level stays put while those edges move, so its depth changes by that edge's shift.", "No positive state was found to be stable in the gap (though the crossing (+1/0) lies only 0.12 eV inside the valence band).", "At a charge of 0, with one unpaired electron and 74% of the atoms' spin on one V, it has 2 Se at 2.31 Å and 2 Te at 2.66 Å, where Sn had 2 Se at 2.52 Å and 2 Te at 2.81 to 2.84 Å. At a charge of −1, with two unpaired electrons and 87% of the atoms' spin on one V, it has 2 Se at 2.37 Å and 2 Te at 2.68 to 2.71 Å, where Sn had 2 Se at 2.52 Å and 2 Te at 2.81 to 2.84 Å.", "These energies put the crystal 61 meV per atom above its competing phases of other formulas, so it is taken as level with them, which narrows the chemical potentials' range or fixes them.", "No growth is in equilibrium with so unstable a crystal. Its own atoms' chemical potentials are on average 0.06 eV higher than those that are used, and one element's may be many times that, which would shift the formation energies, but not the levels.", "The level (0/−1) lies inside r²SCAN's own conduction band, and would leave the gap if it moved with that edge to HSE06's. The level (0/−1) lies so near the conduction-band bottom that the charge −1 may not be stable. Only the nearest neighbours are listed, so longer bonds may be left out."]}, "run_times": {"this_property": ["Our DFT code, r²SCAN single point, 2 runs (12 atoms): 8 s (36 k-points) and 26 s (5×5×5 k-mesh) on 4 vCPUs.", "Our DFT code, r²SCAN single point with band energies, 3 runs (12 atoms, 72 k-points): from 17 s (bands at 4 k-points) to 1.8 min (bands at 76 k-points) on 4 vCPUs (Intel Xeon), summing to 2.4 min.", "Our DFT code, HSE06 single point with band energies, 2 runs (12 atoms, 60 k-points): 3.6 min (bands at 2 k-points) and 4.6 min (bands at 5 k-points) on 16 vCPUs (AMD EPYC).", "Our DFT code, HSE06 single point (12 atoms, 60 k-points): 3.1 min on 16 vCPUs (AMD EPYC).", "Our DFT code, r²SCAN single point with band energies (12 atoms, 64 k-points, bands at 4 k-points): 22 s on 4 vCPUs (AMD EPYC).", "Our DFT code, r²SCAN DFPT permittivity and Born charges with their ground state (12 atoms, 3×3×3 k-mesh): 4.0 min on 16 vCPUs (AMD EPYC).", "Our DFT code, r²SCAN DFPT Γ-point phonons with their ground state (12 atoms, 3×3×3 k-mesh): 17 min on 16 vCPUs (AMD EPYC).", "pydefect, finite-size charge corrections, 14 runs: 2 to 3 s each on 4 vCPUs (AMD EPYC), summing to 38 s.", "Its runs, timed or not, include those on the perfect crystal, and any on an element, but not those behind its hull of competing phases."]}}